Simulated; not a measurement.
{"formula": "YC2", "space_group": "I4/mmm", "property": "electron–phonon coupling and superconductivity", "method": {"name": "Harmonic phonons and their coupling to the electrons by linear response in r²SCAN, without spin–orbit coupling, and then the isotropic Eliashberg equations, with an assumed μ* of 0.13, the conventional value (arXiv:cond-mat/9604124), which we take at the phonons' root mean square energy", "program": "dft", "known_error": "In our tests on 39 superconductors it gave 0.3 to 5.5 times the measured transition temperature, and typically 1.3 times, on 20 its λ was typically 1.5 times the value inferred from experiment, and a few metals that hardly superconduct, or don't, got transitions of up to 12 K."}, "notes": ["The mesh of phonons stands for a supercell 12 Å wide. The electrons' smearing of 0.4 eV, with which the phonons were calculated, can hide a weak charge-density wave. For the sums over the Fermi surface, the phonons and their coupling were interpolated onto a much denser mesh.", "Our own script gets the gap at 0 K, which is Δ and not 2Δ, from the isotropic transition by Mitrović's fit, the coherence length from that gap, and the penetration depth from λ and the plasma energy, as means over directions for a crystal without defects.", "The remaining notes are on the crystal's structure and ground state.", "A real form can lie above another if it is made at high pressure or temperature. DFT can also misrank two forms, as r²SCAN puts rutile above anatase, and hcp Co above bcc."], "caution": "The crystal's structure or ground state is in some doubt; see the notes after the results.", "values": {"electron_phonon_coupling_lambda": 0.57, "lambda_by_the_element_that_moves": {"Y": 0.32, "C": 0.25}, "three_lowest_branches_share_of_lambda_percent": 58, "most_strongly_coupled_share_of_the_zone_that_gives_half_of_lambda_percent": 37, "superconducting_temperature_K": 3.1, "superconducting_temperature_at_other_mu_star_K": {"0.10": 4.8, "0.16": 1.9}, "superconducting_temperature_anisotropic_K": 3.3, "superconducting_temperature_by_mcmillans_formula_K": 3.7, "superconducting_temperature_by_allen_and_dynes_formula_K": 3.8, "superconducting_gap_meV": 0.48, "gap_spread_percent": 22, "london_penetration_depth_nm": 35, "coherence_length_nm": 290, "sommerfeld_coefficient_with_phonon_enhancement_mJ_per_K2_per_mol_of_formula_units": 2.7, "states_of_both_spins_at_fermi_level_per_eV_per_atom": 0.25, "plasma_energy_eV": 7.0, "root_mean_square_fermi_speed_1e6_m_per_s": 1.02, "coupling_weighted_logarithmic_mean_phonon_energy_meV": 25, "coupling_weighted_root_mean_square_phonon_energy_meV": 46, "lambda_times_mean_square_phonon_energy_meV2": 1200, "phonon_energy_below_which_half_of_lambda_lies_meV": 18, "highest_phonon_energy_meV": 210}, "measured": ["The measured superconducting critical temperature is 4.02 K, at the onset of a sharp transition, on a heat-treated sample (quoted by Kremer et al., arXiv:cond-mat/0701702, 2007).", "The measured Sommerfeld coefficient is 2.79 mJ/K² per mole of formula units, by heat capacity (quoted by Tütüncü and Srivastava, Journal of Applied Physics, 2015).", "A measured coefficient includes the enhancement of the electrons' mass by phonons and by spin fluctuations.", "Measured: Sommerfeld coefficient 0.93 mJ/(K² mol of atoms) (by heat capacity).", "Measured: superconducting temperature 3.88 K (CaC2 type (C11a), body-centred tetragonal, polycrystal, arc-melted, magnetic susceptibility).", "Measured: superconducting temperature 3.88 K."], "structure": {"cell": {"a": 3.676, "c": 6.186}, "sites": [["Y", "2a", 0, 0, 0], ["C", "4e", 0, 0, 0.3955]], "relaxed_in": "r²SCAN", "starting_structure": "a measured one from the Crystallography Open Database"}, "ground_state": {"method": "r²SCAN", "program": "dft", "energy_above_hull_meV_per_atom": 53, "magnetic_order": "none"}, "notes_on_the_results": {"notes": ["The anisotropic transition temperature is from equations that let the gap vary over the Fermi surface, and follow the density of states away from the Fermi level. At a quarter of that temperature, the middle 90% of the states at the Fermi level have gaps of 0.43 to 0.54 meV, a spread of 22% of their mean.", "With an eighth of the points on the mesh for the Fermi surface, λ comes out 2% higher, and the transition 0.2 K higher. The full mesh's density of states is within 3% of the converged one. The phonons' own mesh wasn't refined. At q = (0.5, 0, 0.5) in the reciprocal axes of the cell that is given, where a distortion would double the primitive cell, the phonons are merely interpolated, so an instability there could be missed.", "The remaining notes are on the crystal's structure and ground state.", "Another structure of this formula, one from OQMD in space group C2/m, lies 20 meV per atom below the crystal."]}, "run_times": {"this_property": ["r²SCAN single point (3 atoms, 200 k-points): 4 s on 4 vCPUs (AMD EPYC).", "r²SCAN relaxation (3 atoms, 864 k-points, 5 steps): 7 s on 4 vCPUs (AMD EPYC).", "r²SCAN relaxation (3 atoms, 5,488 k-points, 5 steps): 9 s on 16 vCPUs (AMD EPYC).", "r²SCAN DFPT electron–phonon coupling with its ground state, Boltzmann resistivity and Eliashberg equations (3 atoms, 864 k-points, 32-point q-mesh, 16,384-point fine k- and q-mesh): 14 min on 16 vCPUs (AMD EPYC).", "Together these used 3.8 vCPU-hours."]}}